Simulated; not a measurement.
{"step": "Ta(NH)Cl3* → Ta(NH)Cl2* + Cl*", "face": "ε-TaN(10-11)", "about": "Part of a network of reactions for the thermal atomic layer deposition of TaN on itself. The slab was cut from the crystal at rev-vdW-DF2's lattice (a = 5.210, c = 2.913 Å), and is 9.2 Å thick, with its lowest 58% of atoms held and N outermost. In rev-vdW-DF2 it had the lowest surface energy of 12 endings with the film's own formula, of 4 low-index faces that aren't polar, each in its smallest cell. In rev-vdW-DF2's tests of this slab with Cl, CO and an adatom, a finer k-mesh than the energies' moved an energy of adsorption by up to 0.02 eV (0.7%), a wider cell (where the site was the same) by 0.006 eV (0.3%), and more held layers by 0.03 eV (1.1%), where the percentages are of those energies' mean size. Vibrations are taken on a rigid slab, so by the reduced mass the stretch of a bond to one of its N, other than H's, can be a quarter or more too low. The film is taken to be this form of the crystal, though it may grow in another, or be amorphous.", "method": "Plane-wave PAW DFT in our DFT code. rev-vdW-DF2 made the structures and vibrations, from starts that learned potentials proposed, and r²SCAN+rVV10, optB88-vdW and RPBE are single points on those structures. optB88-vdW is close kin to rev-vdW-DF2, so their agreement shows little, and RPBE has no dispersion, so it binds large fragments too weakly. A star marks what is adsorbed. Each fragment is alone in its cell on a clean face, where a film that grows is crowded and rough. Energies are electronic, with no zero-point energy unless they say so. The slab is Ta48N48, with its lowest 56 atoms held, in a cell of 1.12 nm² by 25 Å, with a dipole correction. Its k-mesh is 2×2 shifted for structures and 3×3 shifted for energies, which are extrapolated from a Gaussian smearing of 0.2 eV. Each energy had a search for lower electronic states. rev-vdW-DF2's also tested for a magnet, and the other methods have spin only where it found one. Wavenumbers are with the slab held still, so by the reduced mass the stretch of a bond to one of its atoms is too low, by up to about half where that atom is much the lighter. Reactants and products are each at their lowest found, and apart, from runs that aren't among those timed here. Atoms count as bonded within 1.22 times the sum of their covalent radii plus 0.1 Å, and hollows of different stacking aren't told apart.", "search": "The learned potential PET-MAD began 18 scans and 40 guesses with the bonds half made, and refined the lowest, which it also tried at 24 other places. Another learned potential climbed from 32 copies of the lowest tops. DFT tried 3 of the lowest paths, and a lower one may exist. Moves between sites and conformers are taken to be faster than the step. One calculator jumped between all these structures, which is the likely cause of any warning on its trajectory's energy.", "known_errors": ["Against 15 barriers of small molecules on Ru, Rh, Ir and NiAl, derived from measurements (three are those of functionals that match molecular beams, one of them RPBE), the mean absolute error was 0.41 eV (46% of the mean size) in rev-vdW-DF2, 0.50 (55%) in r²SCAN+rVV10, 0.35 (39%) in optB88-vdW and 0.16 (18%) in RPBE. On average rev-vdW-DF2 put the 7 from the gas 0.56 eV (77%) too low, the 5 splittings on the surface 0.29 eV (31%) too low and the 3 recombinations 0.28 eV (22%) too high. In rev-vdW-DF2, 29 differences between them of over 0.2 eV (0.87 on average) were 58% off, and 86% had the right sign. So rev-vdW-DF2 missed our pass mark (0.2 eV and 25%, with differences under 50% off and 85% right in sign). RPBE met it. Trends between faces are barely tested. No measured case had a halogen, a precursor or a large ligand, or was on Mo or a silicide.", "In all 26 whole reactions that were checked against tabulated enthalpies (of metal halides, carbonyls and RuO₄), all four methods put the way from the gaseous precursor to the film too far uphill, by a mean 1.6 to 1.9 eV a molecule (47% to 57% of the mean size). Their spread doesn't show this error, and how it's shared among the steps is unknown.", "A random 162 steps were searched again on PET-MAD alone, about three times as hard and from another seed. In rev-vdW-DF2 its top was over 0.1 eV lower (about 14% of a typical barrier) in 24, and that much higher in 11. Only 10 of the lower ones were converged saddles that lead to the products, and those were at most 0.5 eV lower.", "As a test of the program alone, VASP made r²SCAN+rVV10 single points on the same structures for 1099 steps of smaller fragments without spin. Its barriers differed from our DFT code's by a mean 0.004 eV (0.6% of their mean size), and by at most 0.03."], "outcome": "On the lowest proposed path DFT found no saddle, and its start relaxed straight to the products. The top is no stationary point: DFT relaxed it with its reacting coordinates held where PET-MAD's path was highest, and with springs on any other bond within the adsorbate that was about to part.", "top_above_the_reactants_eV": {"rev-vdW-DF2": -0.06, "r²SCAN+rVV10": -0.02, "optB88-vdW": -0.02, "RPBE": 0.18, "range": "0.24 eV, of values near zero (0.04 eV without RPBE)"}, "reaction_energy_eV": {"rev-vdW-DF2": -0.96, "r²SCAN+rVV10": -1.03, "optB88-vdW": -0.97, "RPBE": -0.84, "range": "0.19 eV, 20% of their mean size (0.07 eV without RPBE)", "signs": "agree"}, "rates": {"about": "By transition-state theory, at kT/h over the highest in free energy of the top and the two sides, with no tunnelling, diffusion or count of equivalent paths. Where two fragments meet, a constant is per site, and is to be multiplied by both coverages. The adsorbate's atoms vibrate harmonically on a rigid slab, with imaginary modes and those under 50 cm⁻¹ raised to that, which understates the entropy of what is loosely bound.", "°C": [200, 300, 400], "forward": {"rev-vdW-DF2_zero_point_change_to_the_top_eV": -0.03, "rev-vdW-DF2_prefactor_over_the_top_at_300_°C_per_s": "5.9e+12", "log10_rate_constant_per_s": {"rev-vdW-DF2": [13.0, 13.1, 13.1], "r²SCAN+rVV10": [13.0, 13.1, 13.1], "optB88-vdW": [13.0, 13.1, 13.1], "RPBE": [11.1, 11.4, 11.6], "range": [1.9, 1.7, 1.5], "range_without_RPBE": [0.0, 0.0, 0.0]}}, "backward": {"rev-vdW-DF2_zero_point_change_to_the_top_eV": 0.0, "rev-vdW-DF2_prefactor_over_the_top_at_300_°C_per_s": "2.6e+12", "log10_rate_constant_per_s": {"rev-vdW-DF2": [2.1, 4.0, 5.3], "r²SCAN+rVV10": [1.4, 3.4, 4.9], "optB88-vdW": [2.0, 3.9, 5.3], "RPBE": [1.5, 3.4, 4.8], "range": [0.7, 0.6, 0.5], "range_without_RPBE": [0.7, 0.6, 0.4]}}}, "in_rev-vdW-DF2": {"apart": {"Ta(NH)Cl3*": "Ta to 1 N and 4 Ta; Cl to 1 Ta; N to 2 Ta", "Ta(NH)Cl2*": "Ta to 1 N and 4 Ta; Cl to 1 Ta; N to 2 Ta", "Cl*": "Cl to 2 Ta"}, "along_the_path": {"top": {"eV_against_the_top_on_the_structures_mesh": 0.0, "parting_Ta1–Cl4_Å": 2.99, "bonded": "Ta to 2 N and 4 Ta; Cl to 1 Ta (×2); N to 2 Ta"}, "after": {"eV_against_the_top_on_the_structures_mesh": -0.34, "parting_Ta1–Cl4_Å": 4.02, "bonded": "Ta to 2 N and 4 Ta; Cl to 1 Ta; Cl to 2 Ta; N to 2 Ta"}}, "at_the_top": {"bonds_to_the_slab_Å": {"Ta1–N(s)": [2.0, 2.19], "Ta1–Ta(s)": [2.87, 3.13, 3.14, 3.47], "Cl3–Ta(s)": [2.72], "Cl4–Ta(s)": [2.52], "N5–Ta(s)": [2.16, 2.35]}, "own_bonds_Å": {"Ta1–Cl2": 2.34, "Ta1–Cl3": 2.46, "Ta1–Cl4": 2.99, "Ta1–N5": 2.01, "N5–H6": 1.02}, "bader_charge_e": -0.74, "bader_charges_e": {"Ta1": 2.17, "Cl2": -0.59, "Cl3": -0.63, "Cl4": -0.67, "N5": -1.42, "H6": 0.39}, "work_function_eV": {"clean": 4.28, "with_it": 4.79}, "d_band_centre_of_the_bonded_atoms_when_clean_eV": 0.92, "largest_move_of_a_slab_atom_Å": 0.16, "wavenumbers_cm-1": "44 58 66 86 88 101 132 156 177 229 275 289 345 486 579 748 801 3384", "structure_Å": "Ta1 0.00 0.00 1.14; Cl2 -0.34 -0.74 3.34; Cl3 0.85 2.21 1.81; Cl4 -2.70 1.25 1.45; N5 1.62 -1.16 0.88; H6 2.02 -1.71 1.65; Ta(s) -1.48 0.24 -1.31; Ta(s) 0.53 -2.42 -0.78; Ta(s) 0.46 2.83 -0.81; N(s) 0.58 0.76 -0.82; Ta(s) 2.67 0.14 -0.49; N(s) -1.11 -1.33 0.14; Ta(s) -2.71 2.86 -0.49"}}, "notes": ["In rev-vdW-DF2 the top lies below the reactants or the products, so the barrier is only the rise to the higher of those."], "run_times": ["a search for a fragment's poses with the learned potential PET-MAD (102 atoms): 1,034 s on 16 vCPUs (Intel Xeon).", "a search for a step's saddles with the learned potential PET-MAD (102 atoms): 800 s on 16 vCPUs (AMD EPYC).", "rev-vdW-DF2 search for a saddle and its ends in our DFT code, with the learned potential PET-MAD choosing the steps, 2 runs (102 atoms): 648 to 2,977 s each on 16 vCPUs (AMD EPYC, Intel Xeon).", "rev-vdW-DF2 relaxation of a slab in our DFT code (96 atoms): 72 s on 16 vCPUs (AMD EPYC).", "rev-vdW-DF2 single point on a slab in our DFT code, with a search for lower electronic states, 3 runs (96 to 102 atoms): 51 to 1,337 s each on 16 vCPUs (Intel Xeon).", "r²SCAN+rVV10 single point on a slab in our DFT code, with a search for lower electronic states, 2 runs (96 to 102 atoms): 297 to 514 s each on 16 vCPUs (AMD EPYC, Intel Xeon).", "optB88-vdW single point on a slab in our DFT code, with a search for lower electronic states, 2 runs (96 to 102 atoms): 78 to 94 s each on 16 vCPUs (AMD EPYC).", "RPBE single point on a slab in our DFT code, with a search for lower electronic states, 2 runs (96 to 102 atoms): 153 to 159 s each on 16 vCPUs (Intel Xeon).", "searches for saddles and their ends with a learned potential, and not DFT (102 atoms): 38 s on one shared H100.", "rev-vdW-DF2 force constants of an adsorbate by finite differences in our DFT code (102 atoms): 1,373 s on 16 vCPUs (Intel Xeon)."]}